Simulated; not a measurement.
{"formula": "CuGa5S8", "space_group": "P-42m", "property": "Seebeck coefficient against doping and temperature", "of": {"carriers": "holes"}, "method": {"name": "Boltzmann equation at a constant relaxation time, on HSE06's bands with spin–orbit coupling, as our own script fitted them to its levels and r²SCAN's", "program": "The DFT code and BoltzTraP2 26.3.1", "known_error": "In our only tests with gaps over 1 eV in r²SCAN, on three oxides and TiCoSb, whose gaps reach 2.2 eV, it fell short of all 14 measured coefficients, typically by a third. Our checks add no k-points between the lines that a note describes, so a value can occasionally be off by several times what they show, above all where many bands cross near an edge, as in a supercell."}, "notes": ["Each mass is that of one parabolic band with as many holes and the same conductivity or Seebeck coefficient.", "While one sign of carrier conducts, the coefficient depends on how the relaxation time changes with energy, and not on its length. The second set of values has scattering in proportion to the density of states, which in doped crystals missed measurements by more, nearly always falling short, and sometimes had the wrong sign.", "The highest power factor is sought among the dopings of 10¹⁷ to 10²¹ per cm³ that give the coefficient the carriers' own sign, and leave the Fermi level within 0.5 eV of the gap.", "Doping only moves the Fermi level in the static crystal's bands, which is crude at 10²¹ per cm³. Phonon drag and polarons are left out, and whether the crystal can be so doped or so heated isn't calculated.", "The remaining notes are on the crystal's structure and ground state.", "r²SCAN puts Cu's and Ag's filled d levels too high, so such a compound's gap is typically 0.6 to 1.1 eV too narrow, and can close."], "caution": "Some of these results are doubtful; see the notes after them.", "values": {"net_doping_per_cm3": [1e+18, 1e+19, 1e+20, 1e+21], "seebeck_coefficient_microvolt_per_K": {"300 K": [677, 479, 282, 99], "600 K": [745, 547, 349, 154], "900 K": [776, 578, 379, 180]}, "seebeck_coefficient_with_scattering_by_density_of_states_microvolt_per_K": {"300 K": [636, 438, 248, 73], "600 K": [716, 517, 320, 134], "900 K": [758, 559, 362, 169]}, "seebeck_coefficient_by_axis_microvolt_per_K": {"a": {"300 K": [677, 479, 282, 99], "600 K": [745, 546, 348, 154], "900 K": [775, 577, 378, 179]}, "c": {"300 K": [null, null, null, null], "600 K": [null, null, null, null], "900 K": [null, null, null, 266]}}, "conductivity_over_relaxation_time_1e18_per_ohm_m_s": {"300 K": [0.017, 0.17, 1.7, 18], "600 K": [0.017, 0.17, 1.7, 17], "900 K": [0.016, 0.16, 1.6, 15]}, "conductivity_over_relaxation_time_by_axis_1e18_per_ohm_m_s": {"a": {"300 K": [0.025, 0.26, 2.6, 26], "600 K": [0.025, 0.25, 2.5, 25], "900 K": [0.024, 0.24, 2.3, 22]}, "c": {"300 K": [null, null, null, null], "600 K": [null, null, null, null], "900 K": [null, null, null, 0.48]}}, "fermi_level_below_the_valence_band_top_eV": {"300 K": [-0.13, -0.07, -0.01, 0.09], "600 K": [-0.32, -0.2, -0.08, 0.07], "900 K": [-0.53, -0.35, -0.17, 0.04]}, "conductivity_mass_in_electron_masses": {"300 K": [1.7, 1.6, 1.6, 1.6], "600 K": [1.7, 1.7, 1.7, 1.7], "900 K": [1.8, 1.8, 1.8, 1.9]}, "seebeck_mass_in_electron_masses": {"300 K": [4.1, 4.1, 4.1, 3.6], "600 K": [3.5, 3.5, 3.5, 3.2], "900 K": [3.0, 3.0, 2.9, 2.7]}, "highest_power_factor_over_relaxation_time_1e10_W_per_m_K2_s": {"300 K": 20, "600 K": 40, "900 K": 49}, "doping_at_that_power_factor_per_cm3": {"300 K": 4e+20, "600 K": 8e+20, "900 K": 1e+21}, "seebeck_coefficient_at_that_power_factor_microvolt_per_K": {"300 K": 158, "600 K": 170, "900 K": 184}, "gap_of_these_bands_eV": 2.2}, "structure": {"cell": {"a": 5.2, "c": 10.667}, "sites": [["Cu", "1a", 0, 0, 0], ["Ga", "1b", 0.5, 0.5, 0.5], ["Ga", "4m", 0, 0.5, 0.2459], ["S", "4n", 0.24, 0.24, 0.3822], ["S", "4n", 0.2547, 0.2547, 0.876]], "relaxed_in": "r²SCAN", "starting_structure": "a calculated one, made by putting other elements into a structure from the Materials Project or the Crystallography Open Database and relaxing it with the learned potential PET-OMat"}, "ground_state": {"method": "r²SCAN", "program": "dft", "energy_above_hull_meV_per_atom": 6, "magnetic_order": "none"}, "notes_on_the_results": {"notes": ["The bands are r²SCAN's, corrected by a fit to HSE06's own levels at 36 k-points. Near the edges the fit misses a point that is left out of it by about 3 meV, on average.", "The bands have a gap of 2.20 eV, against a gap of 1.36 eV in r²SCAN with spin–orbit coupling.", "Within 0.3 eV of their top, the valence bands have maxima at A (one valley), at A (one valley, 0.03 eV lower) and at Γ (one valley, 0.17 eV lower). Valleys with a barrier of under 15 meV between them count as one. Where two bands cross, the interpolation can make the crossing look like a valley.", "The sums count the calculated bands' states within 1.2 eV of the band edges, with BoltzTraP2's limit on the Fermi function's argument (fd._FD_XMAX) set to 60. For the second set, our script finds the mean squared velocity at each energy in bins of 0.005 meV, on up to eight randomly shifted k-meshes.", "BoltzTraP2 interpolated the bands from 729 k-points that symmetry leaves distinct, and misses further points near the edges by about 1 meV. The crystal's lattice planes lie up to 10.7 Å apart, so each k-point near a band edge was put on a line of 16 across the zone, at right angles to those planes. As a check, the sums were repeated with lines of half as many, and with a Fourier series that is smoother from one line to the next, each time with other random shifts. That changes the given tables of Seebeck coefficients and conductivities by 2% or less, with a coefficient's size taken as at least 86 μV/K and at most 500. The values along an axis are null wherever it conducts under 2% as well as the best, since the fit's errors of a few meV can exceed the bands' own dispersion along it.", "The values without an axis are for grains of all orientations side by side. It can conduct under 5% as well along c as it does at best, so the coefficient there is of little use.", "The remaining notes are on the crystal's structure and ground state.", "The crystal lies 6 meV per atom above another structure of this formula, one built by analogy with a form of CuIn₅Te₈, in space group C2."]}, "run_times": {"this_property": ["r²SCAN+SOC single point with band energies, 6 runs (14 atoms, 36 k-points): from 12 s (bands at 6 k-points) to 50 s (bands at 96 k-points) on 16 vCPUs (AMD EPYC), summing to 3.1 min.", "Gaussian-process model of a hybrid's correction to the bands, 3 runs: 2 to 4 s each on 4 vCPUs (Intel Xeon), summing to 8 s.", "HSE06+SOC single point with band energies, 2 runs (14 atoms, 16 k-points, light settings): 3.3 min (bands at 12 k-points) and 5.3 min (bands at 18 k-points) on 16 vCPUs (AMD EPYC).", "r²SCAN+SOC single point with band energies, 5 runs (14 atoms, 36 k-points): from 66 s (bands at 95 k-points) to 2.4 min (bands at 96 k-points) on 16 vCPUs (Intel Xeon), summing to 8.7 min.", "BoltzTraP2, band interpolation and Boltzmann transport, 3 runs (14 atoms, 20 bands): from 22 s (729 irreducible k-points) to 24 s (380 irreducible k-points) on 4 vCPUs (AMD EPYC), summing to 68 s.", "BoltzTraP2, band interpolation and search for valleys (14 atoms, 20 bands, 257 irreducible k-points): 3 s on 4 vCPUs (AMD EPYC).", "Together these used 5.5 vCPU-hours."]}}